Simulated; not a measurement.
{"formula": "ZrVAl", "space_group": "P4mm", "property": "magnetic ground state among collinear orders", "method": {"name": "r²SCAN", "program": "dft", "known_error": "On metals of V to Ni other than oxides and halides in our tests, it told rightly whether a magnet has a net moment or is an antiferromagnet in 82 of 96, made strong magnets' net moments 14% too large on average, and gave moments to 13 of 22 that have no magnetic order. Its competing phases and elements may have used any of our builds. Put on one zero, their energies agreed within 0.13 meV per atom in nine of ten, but about one magnetic run in fifty ended in another state."}, "notes": ["The moments are spins alone, and a site's is that within a sphere whose radius is about 0.4 of its atom's shortest bond.", "A label such as Zr1 counts that element's sites, in the structure's order.", "The polarisation is averaged over about 0.1 eV.", "Moments that are too large can reverse the polarisation's sign, as they do in iron.", "In our tests r²SCAN made most magnetic metals' net moments too large, a few by over half. A weak moment can be several times too large, and even a large one may not be real."], "caution": "Some of these results are doubtful; see the notes after them.", "values": {"magnetic_order": "ferrimagnetic", "kind_of_order_is_decided_in_this_method": false, "net_moment_μB_per_formula_unit": 0.24, "magnetisation_T": 0.054, "site_moments_μB": {"Zr1": 0.06, "Zr2": 0.11, "V1": 0.97, "V2": -0.76}, "spin_polarisation_at_fermi_level_percent": 24, "list_of_orders": [{"order": "the ground state's order (spins opposed in all of the V1–V2 pairs at 2.54 Å, none of the V1–V1 pairs at 3.16 Å and all of the V1–V2 pairs at 9.50 Å)", "energy_meV_per_magnetic_atom": 0}, {"order": "spins opposed in all of the V1–V2 pairs at 2.54 Å, none of the V1–V1 pairs at 3.16 Å and none of the V1–V2 pairs at 9.50 Å", "energy_meV_per_magnetic_atom": 3.6}, {"order": "spins opposed in all of the V1–V1 pairs at 3.16 Å (0.9 μB on only half of the V)", "energy_meV_per_magnetic_atom": 4.3}]}, "structure": {"cell": {"a": 3.158, "c": 10.449}, "sites": [["Zr", "1a", 0, 0, 0], ["Zr", "1a", 0, 0, 0.3747], ["V", "1a", 0, 0, 0.6621], ["V", "1b", 0.5, 0.5, 0.5462], ["Al", "1b", 0.5, 0.5, 0.1845], ["Al", "1b", 0.5, 0.5, 0.8089]], "relaxed_in": "r²SCAN", "starting_structure": "a calculated one from the Alexandria database"}, "ground_state": {"method": "r²SCAN", "program": "dft", "energy_above_hull_meV_per_atom": 115}, "notes_on_the_results": {"notes": ["Another order lies about as low in the rougher runs, and the net moment is small, so the kind of order isn't decided.", "By their coarse meshes of k-points, the list's energies can be several meV off.", "Another structure of this formula, one from the Materials Project in space group Amm2, lies 54 meV per atom below the crystal.", "Spins are opposed in all of the V1–V2 pairs at 2.54 Å and in none of the V1–V1 pairs at 3.16 Å.", "This is the lowest state found from nine collinear starts. The list's distances and energies, per V, are from rougher runs with fewer k-points, on the structure relaxed from parallel spins. Some spins of a parallel start turned over by themselves, so there is no relaxed parallel state to compare with. The list leaves out the state without moments, which lies at +15.3."]}}